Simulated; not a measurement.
{"formula": "IrSbSe", "space_group": "Pca2_1", "property": "Seebeck coefficient against doping and temperature", "of": {"carriers": "holes"}, "method": {"name": "Boltzmann equation at a constant relaxation time, on r²SCAN's bands with spin–orbit coupling", "program": "The DFT code and BoltzTraP2 26.3.1", "known_error": "In our only tests with gaps over 1 eV in r²SCAN, on three oxides and TiCoSb, whose gaps reach 2.2 eV, it fell short of all 14 measured coefficients, typically by a third."}, "notes": ["BoltzTraP2 interpolated the bands from 458 k-points that symmetry leaves distinct, and misses further points near the edges by about 2 meV.", "Each mass is that of one parabolic band with as many holes and the same conductivity or Seebeck coefficient. Those are of the holes alone, and count the undoped crystal's own among them.", "The values without an axis are for grains of all orientations side by side.", "While one sign of carrier conducts, the coefficient depends on how the relaxation time changes with energy, and not on its length. The second set of values has scattering in proportion to the density of states, which in doped crystals missed measurements by more, nearly always falling short, and sometimes had the wrong sign.", "The highest power factor is sought among the dopings of 10¹⁷ to 10²¹ per cm³ that give the coefficient the carriers' own sign, and leave the Fermi level within 0.5 eV of the gap.", "Doping only moves the Fermi level in the static crystal's bands, which is crude at 10²¹ per cm³. Phonon drag and polarons are left out, and whether the crystal can be so doped or so heated isn't calculated."], "caution": "Some of these results are doubtful; see the notes after them.", "structure": {"cell": {"a": 6.232, "b": 6.229, "c": 6.227}, "sites": [["Ir", "4a", 0.0024, 0.2448, 0], ["Sb", "4a", 0.1227, 0.6282, 0.1224], ["Se", "4a", 0.1212, 0.1269, 0.3791]], "relaxed_in": "r²SCAN", "starting_structure": "a calculated one from the Alexandria database"}, "values": {"net_doping_per_cm3": [1e+18, 1e+19, 1e+20, 1e+21], "seebeck_coefficient_microvolt_per_K": {"300 K": [619, 422, 237, 88], "600 K": [722, 524, 328, 145], "900 K": [647, 571, 375, 182]}, "seebeck_coefficient_with_scattering_by_density_of_states_microvolt_per_K": {"300 K": [506, 311, 136, 24], "600 K": [634, 436, 243, 80], "900 K": [82, 492, 307, 125]}, "seebeck_coefficient_by_axis_microvolt_per_K": {"a": {"300 K": [628, 431, 244, 92], "600 K": [728, 530, 333, 149], "900 K": [636, 574, 378, 185]}, "b": {"300 K": [611, 414, 230, 87], "600 K": [718, 520, 324, 143], "900 K": [654, 568, 372, 180]}, "c": {"300 K": [620, 423, 239, 86], "600 K": [722, 524, 328, 144], "900 K": [652, 571, 375, 183]}}, "conductivity_over_relaxation_time_1e18_per_ohm_m_s": {"300 K": [0.04, 0.4, 3.8, 27], "600 K": [0.026, 0.26, 2.5, 21], "900 K": [0.021, 0.19, 1.9, 16]}, "conductivity_over_relaxation_time_by_axis_1e18_per_ohm_m_s": {"a": {"300 K": [0.035, 0.35, 3.4, 25], "600 K": [0.024, 0.24, 2.4, 20], "900 K": [0.02, 0.18, 1.8, 15]}, "b": {"300 K": [0.045, 0.44, 4.1, 28], "600 K": [0.028, 0.28, 2.7, 21], "900 K": [0.022, 0.2, 1.9, 17]}, "c": {"300 K": [0.041, 0.4, 3.8, 28], "600 K": [0.027, 0.26, 2.6, 21], "900 K": [0.021, 0.19, 1.9, 16]}}, "undoped_seebeck_coefficient_microvolt_per_K": {"600 K": -106, "900 K": -155}, "undoped_seebeck_coefficient_with_scattering_by_density_of_states_microvolt_per_K": {"600 K": -827, "900 K": -571}, "undoped_seebeck_coefficient_by_axis_microvolt_per_K": {"a": {"600 K": -182, "900 K": -199}, "b": {"600 K": -58, "900 K": -123}, "c": {"600 K": -77, "900 K": -142}}, "undoped_conductivity_over_relaxation_time_1e18_per_ohm_m_s": {"600 K": 0.00017, "900 K": 0.011}, "undoped_conductivity_over_relaxation_time_by_axis_1e18_per_ohm_m_s": {"a": {"600 K": 0.00017, "900 K": 0.012}, "b": {"600 K": 0.00017, "900 K": 0.011}, "c": {"600 K": 0.00017, "900 K": 0.011}}, "undoped_carriers_of_each_sign_per_cm3": {"600 K": 2700000000000000.0, "900 K": 2.2e+17}, "fermi_level_below_the_valence_band_top_eV": {"300 K": [-0.11, -0.05, 0.01, 0.11], "600 K": [-0.31, -0.19, -0.06, 0.08], "900 K": [-0.52, -0.35, -0.17, 0.03]}, "conductivity_mass_in_electron_masses": {"300 K": [0.7, 0.7, 0.74, 1.0], "600 K": [1.1, 1.1, 1.1, 1.4], "900 K": [1.5, 1.5, 1.5, 1.7]}, "seebeck_mass_in_electron_masses": {"300 K": [2.6, 2.7, 2.8, 3.1], "600 K": [2.9, 2.9, 3.0, 2.9], "900 K": [2.9, 2.9, 2.8, 2.7]}, "highest_power_factor_over_relaxation_time_1e10_W_per_m_K2_s": {"300 K": 27, "600 K": 45, "900 K": 54}, "doping_at_that_power_factor_per_cm3": {"300 K": 4e+20, "600 K": 6e+20, "900 K": 1e+21}, "seebeck_coefficient_at_that_power_factor_microvolt_per_K": {"300 K": 149, "600 K": 180, "900 K": 186}, "gap_of_these_bands_eV": 1.11}, "ground_state": {"method": "r²SCAN", "program": "dft", "energy_above_hull_meV_per_atom": 0, "magnetic_order": "none"}, "notes_on_the_results": {"notes": ["The undoped crystal's own electrons and holes change the coefficient by 10 μV/K or more up to 10¹⁸ per cm³ at 900 K, and the second set's often at heavier doping and lower temperature too. Those values hang on the gap, and on giving electrons and holes the same relaxation time. r²SCAN usually makes a gap too narrow. HSE06 gives these bands a gap of 1.55 eV.", "The bands have a gap of 1.11 eV, against a gap of 1.12 eV without spin–orbit coupling.", "Within 0.3 eV of their top, the valence bands have maxima at a point near k = (0, 0.38, 0.33) (4 valleys, in one spin–orbit branch), at a point near k = (0.35, 0.37, 0) (4 valleys, in one spin–orbit branch, 0.01 eV lower), at a point near k = (0.38, 0.35, 0) (4 valleys, in one spin–orbit branch, 0.03 eV lower), at a point near k = (0.35, 0, 0.4) (4 valleys, in one spin–orbit branch, 0.04 eV lower) and further off at other points. Here k is in the reciprocal axes of the conventional cell. Valleys with a barrier of under 15 meV between them count as one. Where the coupling parts the spins, a valley that is named for a point may lie beside it.", "The undoped values hang on the gap, and the coefficient above all on the assumption that electrons and holes have the same relaxation time. At 600 K they hold only for a perfect crystal, since a real one's defects can outnumber so few carriers. At 600 K the coefficient can be tens of μV/K off, since the sums count no state over 18 kT from the Fermi level. At 300 K the gap is too wide for the sums to give them.", "The remaining notes are on the crystal's structure and ground state.", "Without spin–orbit coupling, a narrow gap in r²SCAN of a compound of Sb, Te, Hg or Tl can be too wide as well as too narrow."]}, "run_times": {"this_property": ["r²SCAN+SOC single point with band energies, 5 runs (12 atoms, 36 k-points): from 36 s (bands at 36 k-points) to 93 s (bands at 128 k-points) on 16 vCPUs (Intel Xeon), summing to 5.8 min.", "BoltzTraP2, band interpolation and Boltzmann transport (12 atoms, 24 bands, 458 irreducible k-points): 4 s on 4 vCPUs (AMD EPYC).", "BoltzTraP2, band interpolation and search for valleys (12 atoms, 24 bands, 458 irreducible k-points): 2 s on 4 vCPUs (AMD EPYC).", "Together these used 93 vCPU-minutes."]}}